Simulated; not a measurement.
{"formula": "Sc2Pt2In3Ge", "space_group": "Cm", "property": "electric field gradients and quadrupole couplings", "method": {"name": "r²SCAN", "program": "dft", "known_error": "These runs use's own PAW data, which differ from the ground state's."}, "notes": ["The gradients are for atoms at rest. Vzz is the tensor's principal value of largest size. A coupling is the size of eQVzz/h, for the isotope's tabulated quadrupole moment Q (Stone, IAEA, INDC(NDS)-0833, 2021). A site's number counts its element's sites in the structure's order.", "Spin–orbit coupling is left out, which can move the gradients at and beside Pt and In. In our tests it moved some heavy elements' by next to nothing, and Bi's in Bi₂Se₃ by over half."], "caution": "Some of these results are doubtful; see the notes after them.", "values": {"sites": {"Sc1": {"Vzz_1e21_V_per_m2": 2.99, "asymmetry": 0.92, "isotope": "45Sc", "quadrupole_coupling_size_MHz": 15.9, "highest_NQR_line_MHz": 3.1}, "Sc2": {"Vzz_1e21_V_per_m2": 3.3, "asymmetry": 0.85, "isotope": "45Sc", "quadrupole_coupling_size_MHz": 17.6, "highest_NQR_line_MHz": 3.47}, "Pt1": {"Vzz_1e21_V_per_m2": 12.0, "asymmetry": 0.31, "Vzz_axis": "at 65° to its shortest bond (to Ge)"}, "Pt2": {"Vzz_1e21_V_per_m2": 12.6, "asymmetry": 0.15, "Vzz_axis": "at 26° to its shortest bond (to Ge)"}, "In1": {"Vzz_1e21_V_per_m2": 6.39, "asymmetry": 0.4, "isotope": "115In", "quadrupole_coupling_size_MHz": 119, "highest_NQR_line_MHz": 19.6}, "In2": {"Vzz_1e21_V_per_m2": 7.59, "asymmetry": 0.76, "isotope": "115In", "quadrupole_coupling_size_MHz": 142, "highest_NQR_line_MHz": 22.5}, "In3": {"Vzz_1e21_V_per_m2": 3.28, "asymmetry": 0.57, "isotope": "115In", "quadrupole_coupling_size_MHz": 61.3, "highest_NQR_line_MHz": 9.94}, "Ge": {"Vzz_1e21_V_per_m2": 6.33, "asymmetry": 0.68, "isotope": "73Ge", "quadrupole_coupling_size_MHz": 30.0, "highest_NQR_line_MHz": 4.81}}}, "structure": {"cell": {"a": 10.158, "b": 4.31, "c": 7.192, "beta": 91.83}, "sites": [["Sc", "2a", 0, 0, 0], ["Sc", "2a", 0.1601, 0, 0.5395], ["Pt", "2a", 0.2774, 0, 0.9789], ["Pt", "2a", 0.8683, 0, 0.5213], ["In", "2a", 0.4363, 0, 0.2979], ["In", "2a", 0.4615, 0, 0.7118], ["In", "2a", 0.7094, 0, 0.2094], ["Ge", "2a", 0.7225, 0, 0.802]], "relaxed_in": "r²SCAN", "starting_structure": "a calculated one from the Open Quantum Materials Database"}, "ground_state": {"method": "r²SCAN", "program": "dft", "energy_above_hull_meV_per_atom": 84, "magnetic_order": "none"}, "notes_on_the_results": {"notes": ["By Löwdin's projections in the DFT code, Pt1's d orbitals hold 9.01 electrons, and dxy + dx²−y² − (dxz + dyz)/2 − dz² is +0.01, with z along the axis of Vzz; Pt2's d orbitals hold 9.04 electrons, and dxy + dx²−y² − (dxz + dyz)/2 − dz² is +0.05, with z along the axis of Vzz. These counts move charge from anions to cations, so they compare only between sites with like neighbours, and to about 0.03 electron. A positive imbalance makes Vzz more positive, but uneven p orbitals, which aren't counted, often outweigh it.", "The gradient at Pt1 and Pt2 is what is left of large parts that cancel.", "At Sc1, Sc2, In1, In2, In3 and Ge, a coarser mesh of k-points may change the gradient by up to a quarter, or by 0.04 × 10²¹ V/m² where it is small.", "We haven't compared a gradient at Pt1 and Pt2 with measurement, so the known error doesn't cover it.", "Where the asymmetry is near 1, Vzz's sign and axis say little."]}, "run_times": {"this_property": ["r²SCAN single point with electric field gradients (8 atoms, 2,560 k-points): 2.7 min on 16 vCPUs (Intel Xeon).", "r²SCAN single point with electric field gradients on a coarser k-mesh as a check (8 atoms, 1,344 k-points): 83 s on 4 vCPUs (Intel Xeon).", "r²SCAN single point (8 atoms, 576 k-points): 21 s on 16 vCPUs (AMD EPYC).", "Together these used 55 vCPU-minutes."]}}